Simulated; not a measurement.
{"formula": "Th2Fe7", "space_group": "R-3m", "property": "orbital make-up of the electronic states", "method": {"name": "r²SCAN, with Löwdin's projections of the states", "program": "our DFT code", "known_error": "In our tests on 61 crystals, our DFT code and VASP agreed within 0.05 eV on a centre and 1 point on a share nine times in ten, but another choice of orbitals often changes a share by 10 to 60% of itself, and typically moves a centre by 0.1 eV, or by 0.3 for an early metal's d and 0.7 for a metal's p."}, "notes": ["Our DFT code projects the states on free atoms' orbitals, made orthogonal by Löwdin's method, and our own script averages over energy, so counts and shares are approximate.", "A shell's centre is the mean energy of the middle 80% of its filled states, over all its element's atoms, and its marks are the means around their 10% and 90% points. Its count includes its share of the bonds, so a formally empty shell has one too.", "Energies are from the Fermi level, and states are counted down to −12 eV, or −17 for Th 6d. A shell may have gaps between its marks, so its centre is a mean and needn't be a level. Weight in a distant band can pull a mark far out, and the centre too.", "Densities of states are of both spins, and are converged to about 5%, except beside narrow peaks and in dips. Those at the Fermi level are averaged over about 0.1 eV, so beside a steep edge they take in its tail.", "The rest of the states lies in shells that aren't named, such as most elements' outer s, or in no orbital, as between the atoms. Most metals' empty p shells aren't projected on, so their neighbours' counts and shares take in part of that weight.", "The d shell of Th is wide enough to take in part of the neighbours' states, so its weight in the filled states and at the Fermi level can be too high.", "The f shell of Th is empty in the free atom, so its count is mixed in from other states, and its weight in the filled states and at the Fermi level depends much on the projection.", "These states are calculated without spin–orbit coupling, which would split Th 5f and Th 6d.", "The remaining notes are on the crystal's structure and ground state.", "r²SCAN puts the magnetic metals Cr, Fe and Co too low in energy beside many of their compounds, so one that has been made can seem unstable, most of all where that element is among its competing phases.", "r²SCAN can give a metal moments that are too large, or that the real one lacks, and can choose the wrong order."], "structure": {"cell": {"a": 5.172, "c": 37.274}, "sites": [["Th", "6c", 0, 0, 0.3514], ["Th", "6c", 0, 0, 0.4494], ["Fe", "3a", 0, 0, 0], ["Fe", "6c", 0, 0, 0.1122], ["Fe", "6c", 0, 0, 0.2218], ["Fe", "9d", 0.5, 0, 0.5], ["Fe", "18h", 0.1684, 0.8316, 0.7243]], "relaxed_in": "r²SCAN", "starting_structure": "a calculated one from the Materials Project"}, "values": {"filled_shells": {"Th 6d": {"electrons_per_atom": 3.2, "centre_eV": -2.66, "lower_mark_eV": -4.9, "upper_mark_eV": -0.6}, "Th 5f": {"electrons_per_atom": 0.6, "centre_eV": -1.64, "lower_mark_eV": -3.7, "upper_mark_eV": -0.3}, "Fe 3d": {"electrons_per_atom": 6.7, "centre_eV": -2.56, "lower_mark_eV": -4.2, "upper_mark_eV": -0.9}}, "states_at_the_fermi_level_per_eV_per_atom": 0.76, "mean_states_per_eV_per_atom_in_ranges_from_the_fermi_level": {"−1.5 to 0 eV": 1.14, "−0.3 to 0 eV": 0.73, "0 to 0.3 eV": 0.81, "0 to 1.5 eV": 1.07}, "shares_at_the_fermi_level_percent": {"Fe 3d": 59, "Th 6d": 16, "Th 5f": 6, "the rest": 19}, "states_at_the_fermi_level_per_eV_per_atom_of_its_element": {"Th 6d": 0.54, "Th 5f": 0.22, "Fe 3d": 0.58}}, "ground_state": {"method": "r²SCAN", "program": "our DFT code", "energy_above_hull_meV_per_atom": 35, "magnetic_order": "ferromagnetic"}, "notes_on_the_results": {"notes": ["Within 1.5 eV of the Fermi level the density of states, per eV and atom and averaged over about 0.1 eV, is highest (1.85) at −1.30 eV. Within 1.5 eV of the Fermi level it is lowest (0.72) at −0.15 eV."]}, "run_times": {"this_property": ["Our DFT code, r²SCAN single point with density of states (18 atoms, 8×8×8 k-mesh, 15×15×15 k-mesh for the density of states, spin-polarised): 12 min on 16 vCPUs (Intel Xeon)."]}}